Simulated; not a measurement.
{"material": "TaRu on Ga₂AsSb(110)", "family": "metallic compounds on III–V and II–VI semiconductors", "design": {"semiconductor": "Ga2AsSb", "face": "(110)", "contact": "TaRu"}, "name": "TaRu on Ga₂AsSb(110)", "semiconductor": "Ga2AsSb", "semiconductor_face": "(110)", "contact": "TaRu", "contact_structure": "relaxed from COD 1523017", "contact_space_group": "P4/mmm", "spin": "none, so any magnetic order is left out", "terminating_element": null, "segregated_element": null, "method": "Periodic cells of alternating semiconductor and contact, each with two interfaces and its own orientation of the contact, which takes the strain. The learned potential PET-MAD chose each cell's endings and arrangement. Our DFT code then relaxed all but the semiconductor's middle in r²SCAN (PAW, 480 eV). A barrier joins r²SCAN's Fermi level to the bulk's HSE06 band edges through the electrostatic potential in that middle, with spin–orbit coupling in the valence edge. It and the interface energy are means of the cell's two interfaces. The interface energy is against the bulk semiconductor and the strained contact, whose strain energy is the learned potential's, at the chemical potentials given, which are in the middle of any range that is left free, and against the pure element for any added atoms. That with no reservoir has each cell at the potentials that favour it least, of those that the two crystals allow with the difference between the two mixed elements held as given. A relaxation has settled once its forces are under 0.12 eV/Å and the next step promises under 0.03 eV, or once they are under 0.35 eV/Å and two steps have gained under 0.03 eV.", "check_against_measurements": {"summary": "This method failed its comparison with measurements on such contacts. Against 47 published barriers of cleanly laid contacts on III–V crystals, nearly all pure metals and two on an antimony-covered face, it was 0.30 eV off (root mean square), and 0.19 eV too low on average. The difference between two contacts on one crystal was 0.22 eV off, which is worse than the 0.17 eV of predicting none, though the difference between two semiconductors under one metal did beat that. These compounds, the ordered alloys and interface energies are unchecked. So these values are this method's, and aren't known to be a real contact's.", "properties": {}}, "notes": ["arsenic's chemical potential is against its layers as r²SCAN relaxed them, which lie much further apart than in grey arsenic", "every interface is clean and at 0 K; the search lets the outer 3 to 4 Å of each crystal mix, which for a reactive metal can take up most or all of the contact, as that may be only 11 Å thick", "the search is short and can miss the lowest arrangement, and the barriers have no image lowering or band bending", "the k-mesh is shifted to leave out the zone's centre, so states at a band's very edge aren't sampled; a negative barrier means that the Fermi level lies in the band, and its size is rough", "VASP supplied the band edges' small steps from the k-mesh to the true extrema, and the spin–orbit shift", "the two mixed elements' chemical potentials differ as the energies of formation of GaAs and GaSb do, or as nearly as the contact allows", "Ga₂AsSb is an ordered crystal, which stands for the alloy with equal parts", "a parent compound's calculated gap is 0.2 to 0.4 eV too narrow, so this crystal's is probably narrower than the real alloy's"], "caution": "Some of these results are doubtful; see the notes after them.", "electron_barrier_eV": 0.11, "hole_barrier_eV": 0.3, "hse06_band_gap_eV": 0.41, "interface_energy_J_per_m2": 0.38, "interface_energy_with_no_reservoir_J_per_m2": 0.68, "values_are": "means over the cells", "cells_without_a_result": 0, "barrier_standard_error_eV": 0.07, "barrier_standard_error_is": "from the 0.14 eV by which such a contact's cells usually scatter", "chemical_potentials_against_the_elements_eV": {"Ga": -0.2, "As": -0.63, "Sb": -0.2, "Ta": -0.35, "Ru": -0.35}, "cells": [{"contact_face": "(001)", "contact_strains_percent": [2.8, -3.1], "area_angstrom2": 74.0, "formula": "As18Ga42Ru40Sb21Ta32", "electron_barrier_eV": -0.02, "hole_barrier_eV": 0.44, "interface_energy_J_per_m2": 0.22, "rough_electron_barriers_at_the_semiconductors_upper_and_lower_faces_from_the_field_in_its_middle_eV": [-0.1, 0.05], "k_mesh": [4, 2, 1], "largest_force_eV_per_angstrom": 0.095, "relaxation_settled": true, "thickest_mixed_layer_angstrom": 0.0, "contact_atoms": 72, "contact_atoms_over_3.6_angstrom_from_the_semiconductors": 41, "structure_from_the_learned_potential": {"lattice_angstrom": [[0.0, 5.905, 0.0], [-12.527, 0.0, 0.0], [1.055, -3.056, 42.383]], "species": ["Ta", "Ta", "Ta", "Ta", "Ta", "Ta", "Ta", "Ta", "Ru", "Ru", "Ru", "Ru", "Ru", "Ru", "Ru", "Ru", "Ga", "Ga", "Ga", "Ga", "Sb", "Sb", "Sb", "As", "As", "As", "Ga", "Ga", "Ga", "Ga", "Ga", "Ga", "Sb", "Sb", "Sb", "As", "Ga", "As", "Ga", "As", "Ga", "Ga", "Sb", "Ga", "Sb", "Ga", "Sb", "As", "Ga", "As", "Ga", "As", "Ga", "Ga", "Sb", "Ga", "Sb", "Ga", "Sb", "As", "Ga", "As", "Ga", "As", "Ga", "Ga", "Sb", "Ga", "Sb", "Ga", "Sb", "As", "As", "As", "Ga", "Ga", "Ga", "Ga", "Ga", "Sb", "Sb", "Ga", "Sb", "Ga", "Ga", "Ga", "As", "As", "As", "Sb", "Sb", "Sb", "Ga", "Ga", "Ga", "Ga", "Ga", "Ru", "Ru", "Ru", "Ru", "Ru", "Ru", "Ru", "Ru", "Ta", "Ta", "Ta", "Ta", "Ta", "Ta", "Ta", "Ta", "Ru", "Ru", "Ru", "Ru", "Ru", "Ru", "Ru", "Ru", "Ta", "Ta", "Ta", "Ta", "Ta", "Ta", "Ta", "Ta", "Ru", "Ru", "Ru", "Ru", "Ru", "Ru", "Ru", "Ru", "Ta", "Ta", "Ta", "Ta", "Ta", "Ta", "Ta", "Ta", "Ru", "Ru", "Ru", "Ru", "Ru", "Ru", "Ru", "Ru"], "cartesian_positions_angstrom": [[-4.17, 4.994, -15.024], [-10.467, 2.043, -15.022], [-1.078, 2.038, -15.1], [-7.319, 2.041, -14.937], [-1.077, 5.0, -15.08], [-7.311, 4.994, -14.926], [-4.172, 2.038, -14.993], [-10.466, 4.993, -14.933], [-12.078, 3.469, -13.541], [-8.874, 3.474, -13.455], [-8.893, 0.586, -13.452], [-12.068, 0.587, -13.532], [-5.754, 3.524, -13.404], [-2.595, 3.523, -13.476], [-2.601, 0.543, -13.419], [-5.752, 0.546, -13.375], [-4.165, 2.07, -12.019], [-0.826, 4.992, -11.925], [-7.569, 4.996, -11.852], [-4.168, 5.018, -11.858], [-10.483, 2.026, -11.769], [-1.159, 2.021, -11.709], [-7.203, 2.009, -11.642], [-4.16, 4.299, -9.447], [-0.056, 4.593, -9.422], [-8.296, 4.569, -9.383], [-10.451, 3.252, -9.387], [-1.984, 3.045, -9.291], [-6.339, 3.054, -9.262], [-4.168, 5.722, -7.359], [-12.511, 5.835, -7.282], [-8.368, 5.848, -7.271], [-10.443, 1.543, -7.364], [-2.104, 1.422, -7.282], [-6.236, 1.415, -7.269], [-8.351, 4.429, -5.22], [-10.439, 3.055, -5.22], [-4.176, 4.429, -5.22], [-6.264, 3.055, -5.22], [-12.527, 4.429, -5.22], [-2.088, 3.055, -5.22], [-8.351, 5.803, -3.132], [-10.439, 1.476, -3.132], [-4.176, 5.803, -3.132], [-6.264, 1.476, -3.132], [-12.527, 5.803, -3.132], [-2.088, 1.476, -3.132], [-8.351, 4.429, -1.044], [-10.439, 3.055, -1.044], [-4.176, 4.429, -1.044], [-6.264, 3.055, -1.044], [-12.527, 4.429, -1.044], [-2.088, 3.055, -1.044], [-8.351, 5.803, 1.044], [-10.439, 1.476, 1.044], [-4.176, 5.803, 1.044], [-6.264, 1.476, 1.044], [-12.527, 5.803, 1.044], [-2.088, 1.476, 1.044], [-8.351, 4.429, 3.132], [-10.439, 3.055, 3.132], [-4.176, 4.429, 3.132], [-6.264, 3.055, 3.132], [-12.527, 4.429, 3.132], [-2.088, 3.055, 3.132], [-8.351, 5.803, 5.22], [-10.439, 1.476, 5.22], [-4.176, 5.803, 5.22], [-6.264, 1.476, 5.22], [-12.527, 5.803, 5.22], [-2.088, 1.476, 5.22], [-8.347, 4.427, 7.315], [-4.184, 4.428, 7.315], [0.001, 4.423, 7.314], [-10.444, 3.056, 7.298], [-2.084, 3.059, 7.296], [-6.265, 3.052, 7.308], [-4.191, 5.831, 9.38], [-8.344, 5.83, 9.382], [-2.081, 1.426, 9.355], [-10.454, 1.426, 9.359], [-0.004, 5.75, 9.432], [-6.268, 1.522, 9.444], [-2.161, 3.068, 11.343], [-10.374, 3.073, 11.345], [-6.266, 3.23, 11.455], [-4.139, 4.577, 11.525], [-8.392, 4.578, 11.53], [-0.004, 4.327, 11.514], [-2.965, 1.927, 13.697], [-9.574, 1.921, 13.692], [-6.277, 1.895, 13.8], [-0.002, 4.94, 13.951], [-3.26, 4.904, 14.005], [-9.267, 4.901, 14.015], [-6.269, 4.873, 14.173], [-0.001, 1.984, 14.097], [-1.615, 0.459, 15.499], [-10.917, 0.458, 15.503], [-4.722, 3.373, 15.576], [-7.807, 3.374, 15.589], [-10.906, 3.424, 15.527], [-1.624, 3.426, 15.525], [-4.728, 0.47, 15.61], [-7.803, 0.467, 15.625], [-0.004, 1.945, 17.042], [-6.262, 4.892, 17.224], [-3.164, 4.894, 17.134], [-9.37, 4.893, 17.136], [-3.169, 1.943, 17.141], [-9.364, 1.942, 17.142], [-0.004, 4.894, 17.058], [-6.261, 1.942, 17.264], [-7.916, 3.418, 18.899], [-4.621, 3.419, 18.906], [-1.528, 3.42, 18.638], [-11.009, 3.418, 18.637], [-7.914, 0.468, 18.902], [-4.62, 0.469, 18.91], [-1.528, 0.467, 18.626], [-11.008, 0.465, 18.627], [-6.271, 1.941, 20.5], [-2.814, 1.944, 20.561], [-0.006, 1.942, 20.628], [-9.725, 1.941, 20.56], [-6.271, 4.893, 20.49], [-2.814, 4.898, 20.558], [-0.006, 4.896, 20.627], [-9.725, 4.895, 20.559], [-7.889, 3.418, 21.951], [-4.655, 3.419, 21.954], [-1.613, 3.418, 22.567], [-10.921, 3.419, 22.574], [-7.888, 0.464, 21.953], [-4.655, 0.464, 21.956], [-1.614, 0.466, 22.569], [-10.921, 0.466, 22.576], [-6.273, 1.942, 23.883], [-3.445, 1.941, 23.956], [-0.001, 1.94, 24.036], [-9.095, 1.941, 23.966], [-6.273, 4.892, 23.885], [-3.446, 4.894, 23.957], [-0.0, 4.892, 24.035], [-9.096, 4.893, 23.966], [-7.801, 3.41, 25.862], [-4.736, 3.415, 25.865], [-1.652, 3.416, 25.617], [-10.898, 3.414, 25.643], [-7.8, 0.472, 25.857], [-4.735, 0.469, 25.863], [-1.647, 0.467, 25.626], [-10.9, 0.468, 25.647]]}, "structure_relaxed_in_r2scan": {"lattice_angstrom": [[0.0, 5.905, 0.0], [-12.527, 0.0, 0.0], [1.059, -2.972, 42.229]], "species": ["Ta", "Ta", "Ta", "Ta", "Ta", "Ta", "Ta", "Ta", "Ru", "Ru", "Ru", "Ru", "Ru", "Ru", "Ru", "Ru", "Ga", "Ga", "Ga", "Ga", "Sb", "Sb", "Sb", "As", "As", "As", "Ga", "Ga", "Ga", "Ga", "Ga", "Ga", "Sb", "Sb", "Sb", "As", "Ga", "As", "Ga", "As", "Ga", "Ga", "Sb", "Ga", "Sb", "Ga", "Sb", "As", "Ga", "As", "Ga", "As", "Ga", "Ga", "Sb", "Ga", "Sb", "Ga", "Sb", "As", "Ga", "As", "Ga", "As", "Ga", "Ga", "Sb", "Ga", "Sb", "Ga", "Sb", "As", "As", "As", "Ga", "Ga", "Ga", "Ga", "Ga", "Sb", "Sb", "Ga", "Sb", "Ga", "Ga", "Ga", "As", "As", "As", "Sb", "Sb", "Sb", "Ga", "Ga", "Ga", "Ga", "Ga", "Ru", "Ru", "Ru", "Ru", "Ru", "Ru", "Ru", "Ru", "Ta", "Ta", "Ta", "Ta", "Ta", "Ta", "Ta", "Ta", "Ru", "Ru", "Ru", "Ru", "Ru", "Ru", "Ru", "Ru", "Ta", "Ta", "Ta", "Ta", "Ta", "Ta", "Ta", "Ta", "Ru", "Ru", "Ru", "Ru", "Ru", "Ru", "Ru", "Ru", "Ta", "Ta", "Ta", "Ta", "Ta", "Ta", "Ta", "Ta", "Ru", "Ru", "Ru", "Ru", "Ru", "Ru", "Ru", "Ru"], "cartesian_positions_angstrom": [[-4.204, 4.938, -14.984], [-10.449, 1.99, -15.013], [-1.057, 1.989, -15.139], [-7.332, 1.988, -14.931], [-1.062, 4.941, -15.11], [-7.322, 4.942, -14.909], [-4.207, 1.987, -15.021], [-10.448, 4.937, -14.921], [-12.11, 3.418, -13.51], [-8.868, 3.415, -13.367], [-8.904, 0.559, -13.38], [-12.098, 0.549, -13.522], [-5.752, 3.472, -13.32], [-2.591, 3.467, -13.475], [-2.584, 0.51, -13.455], [-5.754, 0.51, -13.297], [-4.148, 1.996, -12.079], [-0.829, 4.948, -11.936], [-7.553, 4.954, -11.851], [-4.133, 4.961, -11.857], [-10.51, 1.962, -11.756], [-1.17, 1.976, -11.685], [-7.25, 1.973, -11.597], [-4.167, 4.257, -9.429], [-0.072, 4.623, -9.424], [-8.313, 4.611, -9.376], [-10.465, 3.278, -9.437], [-1.95, 3.056, -9.245], [-6.408, 3.076, -9.224], [-4.166, 5.694, -7.364], [-12.504, 5.852, -7.272], [-8.374, 5.865, -7.259], [-10.444, 1.572, -7.381], [-2.112, 1.407, -7.271], [-6.228, 1.405, -7.268], [-8.351, 4.429, -5.22], [-10.439, 3.055, -5.22], [-4.176, 4.429, -5.22], [-6.264, 3.055, -5.22], [-12.527, 4.429, -5.22], [-2.088, 3.055, -5.22], [-8.351, 5.803, -3.132], [-10.439, 1.476, -3.132], [-4.176, 5.803, -3.132], [-6.264, 1.476, -3.132], [-12.527, 5.803, -3.132], [-2.088, 1.476, -3.132], [-8.351, 4.429, -1.044], [-10.439, 3.055, -1.044], [-4.176, 4.429, -1.044], [-6.264, 3.055, -1.044], [-12.527, 4.429, -1.044], [-2.088, 3.055, -1.044], [-8.351, 5.803, 1.044], [-10.439, 1.476, 1.044], [-4.176, 5.803, 1.044], [-6.264, 1.476, 1.044], [-12.527, 5.803, 1.044], [-2.088, 1.476, 1.044], [-8.351, 4.429, 3.132], [-10.439, 3.055, 3.132], [-4.176, 4.429, 3.132], [-6.264, 3.055, 3.132], [-12.527, 4.429, 3.132], [-2.088, 3.055, 3.132], [-8.351, 5.803, 5.22], [-10.439, 1.476, 5.22], [-4.176, 5.803, 5.22], [-6.264, 1.476, 5.22], [-12.527, 5.803, 5.22], [-2.088, 1.476, 5.22], [-8.343, 4.435, 7.313], [-4.185, 4.435, 7.313], [-0.001, 4.42, 7.299], [-10.441, 3.06, 7.3], [-2.088, 3.06, 7.3], [-6.264, 3.057, 7.307], [-4.186, 5.851, 9.373], [-8.343, 5.85, 9.375], [-2.059, 1.423, 9.355], [-10.47, 1.422, 9.353], [-0.001, 5.72, 9.421], [-6.264, 1.54, 9.438], [-2.183, 3.078, 11.339], [-10.352, 3.073, 11.339], [-6.264, 3.238, 11.463], [-4.136, 4.599, 11.521], [-8.396, 4.594, 11.52], [-0.001, 4.317, 11.492], [-3.075, 1.942, 13.67], [-9.452, 1.941, 13.665], [-6.262, 1.941, 13.838], [0.006, 4.954, 13.946], [-3.304, 4.93, 14.021], [-9.214, 4.93, 14.021], [-6.26, 4.933, 14.222], [0.007, 1.971, 14.11], [-1.649, 0.494, 15.397], [-10.866, 0.493, 15.401], [-4.74, 3.418, 15.608], [-7.778, 3.418, 15.611], [-10.864, 3.441, 15.422], [-1.649, 3.441, 15.418], [-4.747, 0.534, 15.637], [-7.771, 0.533, 15.64], [0.005, 1.967, 17.02], [-6.26, 4.92, 17.262], [-3.121, 4.924, 17.111], [-9.396, 4.923, 17.115], [-3.128, 1.972, 17.147], [-9.389, 1.972, 17.15], [0.005, 4.918, 16.976], [-6.259, 1.976, 17.305], [-7.885, 3.449, 18.808], [-4.632, 3.45, 18.805], [-1.528, 3.452, 18.553], [-10.993, 3.452, 18.555], [-7.883, 0.491, 18.807], [-4.635, 0.491, 18.805], [-1.53, 0.486, 18.548], [-10.99, 0.486, 18.55], [-6.257, 1.971, 20.506], [-2.776, 1.971, 20.485], [0.004, 1.967, 20.548], [-9.742, 1.971, 20.487], [-6.257, 4.925, 20.496], [-2.774, 4.924, 20.498], [0.004, 4.922, 20.532], [-9.743, 4.925, 20.496], [-7.896, 3.449, 21.866], [-4.618, 3.448, 21.867], [-1.616, 3.444, 22.474], [-10.898, 3.445, 22.478], [-7.899, 0.494, 21.864], [-4.617, 0.494, 21.865], [-1.615, 0.495, 22.474], [-10.899, 0.495, 22.477], [-6.26, 1.972, 23.802], [-3.462, 1.971, 23.846], [0.009, 1.969, 23.878], [-9.05, 1.97, 23.846], [-6.26, 4.924, 23.811], [-3.466, 4.923, 23.843], [0.005, 4.922, 23.866], [-9.054, 4.922, 23.848], [-7.813, 3.438, 25.772], [-4.727, 3.439, 25.769], [-1.616, 3.44, 25.558], [-10.905, 3.441, 25.559], [-7.813, 0.5, 25.772], [-4.726, 0.5, 25.768], [-1.617, 0.498, 25.554], [-10.907, 0.496, 25.557]]}}, {"contact_face": "(100)", "contact_strains_percent": [-1.4, -3.1], "area_angstrom2": 98.6, "formula": "As25Ga53Ru50Sb28Ta40", "electron_barrier_eV": 0.09, "hole_barrier_eV": 0.32, "interface_energy_J_per_m2": 0.44, "k_mesh": [4, 2, 1], "largest_force_eV_per_angstrom": 0.139, "relaxation_settled": false, "thickest_mixed_layer_angstrom": 0.0, "contact_atoms": 90, "contact_atoms_over_3.6_angstrom_from_the_semiconductors": 53, "structure_from_the_learned_potential": {"lattice_angstrom": [[0.0, 5.905, 0.0], [-16.703, 0.0, 0.0], [6.457, -0.048, 41.449]], "species": ["Ru", "Ru", "Ru", "Ru", "Ru", "Ru", "Ru", "Ru", "Ru", "Ru", "Ta", "Ta", "Ta", "Ta", "Ta", "Ta", "Ta", "Ta", "Ta", "Ta", "Ru", "Ru", "Ru", "Ru", "Ru", "Ru", "Ru", "Ru", "Ru", "Ru", "Ga", "Ga", "Ga", "Ga", "Ga", "Sb", "Sb", "Sb", "Sb", "As", "As", "As", "As", "Ga", "Ga", "Ga", "Ga", "Ga", "Ga", "Ga", "Ga", "Sb", "Sb", "Sb", "Sb", "As", "Ga", "As", "Ga", "As", "Ga", "As", "Ga", "Ga", "Sb", "Ga", "Sb", "Ga", "Sb", "Ga", "Sb", "As", "Ga", "As", "Ga", "As", "Ga", "As", "Ga", "Ga", "Sb", "Ga", "Sb", "Ga", "Sb", "Ga", "Sb", "As", "Ga", "As", "Ga", "As", "Ga", "As", "Ga", "Ga", "Sb", "Ga", "Sb", "Ga", "Sb", "Ga", "Sb", "As", "As", "As", "As", "Ga", "Ga", "Ga", "Ga", "Ga", "Ga", "Ga", "Sb", "Sb", "Sb", "Ga", "Sb", "As", "Ga", "Ga", "Ga", "Ga", "As", "As", "As", "Ga", "Sb", "Sb", "Sb", "Sb", "Ga", "Ga", "Ga", "As", "Ru", "Ru", "Ru", "Ru", "Ru", "Ru", "Ru", "Ru", "Ru", "Ru", "Ta", "Ta", "Ta", "Ta", "Ta", "Ta", "Ta", "Ta", "Ta", "Ta", "Ru", "Ru", "Ru", "Ru", "Ru", "Ru", "Ru", "Ru", "Ru", "Ru", "Ta", "Ta", "Ta", "Ta", "Ta", "Ta", "Ta", "Ta", "Ta", "Ta", "Ru", "Ru", "Ru", "Ru", "Ru", "Ru", "Ru", "Ru", "Ru", "Ru", "Ta", "Ta", "Ta", "Ta", "Ta", "Ta", "Ta", "Ta", "Ta", "Ta"], "cartesian_positions_angstrom": [[-6.36, 3.5, -16.415], [-12.755, 3.508, -16.614], [-12.761, 0.559, -16.61], [-6.368, 0.549, -16.399], [-3.155, 3.51, -16.176], [-0.116, 3.515, -16.451], [-9.579, 3.504, -16.53], [-0.12, 0.554, -16.451], [-3.161, 0.555, -16.164], [-9.582, 0.554, -16.516], [-14.726, 2.051, -15.274], [-14.726, 5.001, -15.22], [-4.809, 4.968, -14.692], [-4.794, 2.026, -14.695], [-11.346, 2.035, -14.952], [-11.342, 4.981, -14.936], [-8.058, 4.96, -14.82], [-8.06, 2.027, -14.748], [-1.421, 2.038, -14.614], [-1.463, 4.99, -14.566], [-6.469, 3.51, -13.317], [-6.493, 0.521, -13.327], [-16.109, 0.594, -13.551], [-16.151, 3.495, -13.535], [-13.024, 3.484, -13.604], [-3.352, 3.463, -13.17], [-12.995, 0.589, -13.59], [-3.342, 0.571, -13.162], [-9.762, 0.528, -13.452], [-9.809, 3.506, -13.449], [-14.563, 4.988, -12.243], [-4.852, 4.984, -11.7], [-8.18, 5.01, -11.877], [-0.971, 5.08, -11.852], [-11.536, 4.965, -11.972], [-1.412, 1.984, -11.756], [-14.566, 2.032, -11.827], [-5.189, 1.969, -11.514], [-11.034, 1.961, -11.668], [-8.317, 4.304, -9.444], [0.005, 4.601, -9.446], [-4.191, 4.506, -9.289], [-12.481, 4.594, -9.463], [-2.034, 3.19, -9.369], [-14.587, 3.204, -9.402], [-6.164, 3.032, -9.22], [-10.511, 3.1, -9.257], [-8.358, 5.714, -7.36], [-4.156, 5.844, -7.242], [-0.004, 5.849, -7.297], [-12.54, 5.823, -7.303], [-2.084, 1.514, -7.343], [-14.612, 1.527, -7.359], [-6.292, 1.394, -7.245], [-10.424, 1.422, -7.287], [-12.527, 4.429, -5.22], [-14.615, 3.055, -5.22], [-8.351, 4.429, -5.22], [-10.439, 3.055, -5.22], [-4.176, 4.429, -5.22], [-6.264, 3.055, -5.22], [-16.703, 4.429, -5.22], [-2.088, 3.055, -5.22], [-12.527, 5.803, -3.132], [-14.615, 1.476, -3.132], [-8.351, 5.803, -3.132], [-10.439, 1.476, -3.132], [-4.176, 5.803, -3.132], [-6.264, 1.476, -3.132], [-16.703, 5.803, -3.132], [-2.088, 1.476, -3.132], [-12.527, 4.429, -1.044], [-14.615, 3.055, -1.044], [-8.351, 4.429, -1.044], [-10.439, 3.055, -1.044], [-4.176, 4.429, -1.044], [-6.264, 3.055, -1.044], [-16.703, 4.429, -1.044], [-2.088, 3.055, -1.044], [-12.527, 5.803, 1.044], [-14.615, 1.476, 1.044], [-8.351, 5.803, 1.044], [-10.439, 1.476, 1.044], [-4.176, 5.803, 1.044], [-6.264, 1.476, 1.044], [-16.703, 5.803, 1.044], [-2.088, 1.476, 1.044], [-12.527, 4.429, 3.132], [-14.615, 3.055, 3.132], [-8.351, 4.429, 3.132], [-10.439, 3.055, 3.132], [-4.176, 4.429, 3.132], [-6.264, 3.055, 3.132], [-16.703, 4.429, 3.132], [-2.088, 3.055, 3.132], [-12.527, 5.803, 5.22], [-14.615, 1.476, 5.22], [-8.351, 5.803, 5.22], [-10.439, 1.476, 5.22], [-4.176, 5.803, 5.22], [-6.264, 1.476, 5.22], [-16.703, 5.803, 5.22], [-2.088, 1.476, 5.22], [-16.698, 4.438, 7.264], [-4.22, 4.406, 7.287], [-12.504, 4.414, 7.296], [-8.341, 4.437, 7.356], [-2.117, 3.094, 7.271], [-10.397, 3.04, 7.325], [-14.593, 3.049, 7.325], [-6.302, 3.014, 7.334], [-0.042, 5.968, 9.211], [-4.24, 5.745, 9.372], [-12.459, 5.805, 9.356], [-2.208, 1.474, 9.312], [-10.376, 1.437, 9.417], [-6.297, 1.416, 9.444], [-8.344, 5.686, 9.561], [-14.56, 1.492, 9.449], [-0.103, 4.405, 11.056], [-2.242, 3.101, 11.324], [-14.511, 3.364, 11.304], [-6.158, 3.04, 11.473], [-10.486, 3.042, 11.461], [-12.372, 4.636, 11.508], [-4.235, 4.576, 11.561], [-8.314, 4.296, 11.709], [-0.448, 5.023, 13.34], [-1.998, 2.011, 13.773], [-5.496, 1.976, 13.954], [-11.072, 1.977, 13.929], [-14.831, 3.09, 13.902], [-4.995, 4.949, 14.194], [-8.269, 4.943, 14.26], [-11.365, 4.93, 14.162], [-14.851, 0.401, 14.099], [-0.354, 3.465, 15.317], [-0.385, 0.533, 15.314], [-6.646, 0.494, 15.81], [-3.547, 0.57, 15.648], [-6.628, 3.482, 15.826], [-3.544, 3.436, 15.668], [-12.834, 0.515, 15.565], [-12.84, 3.412, 15.57], [-9.845, 0.497, 15.811], [-9.857, 3.467, 15.834], [-14.971, 4.908, 16.485], [-15.012, 1.952, 16.537], [-8.271, 1.987, 17.206], [-1.745, 4.953, 16.837], [-8.284, 4.934, 17.29], [-1.721, 2.004, 16.928], [-5.019, 4.95, 17.25], [-5.004, 1.999, 17.267], [-11.575, 4.934, 17.194], [-11.568, 1.979, 17.234], [-16.643, 0.499, 18.25], [-16.644, 3.465, 18.258], [-13.608, 0.491, 18.427], [-13.601, 3.444, 18.435], [-6.792, 0.51, 18.899], [-6.793, 3.46, 18.908], [-9.803, 0.51, 18.903], [-3.028, 0.515, 18.687], [-3.029, 3.475, 18.697], [-9.801, 3.454, 18.916], [-1.363, 1.989, 20.165], [-15.132, 1.968, 19.985], [-11.764, 1.977, 20.115], [-8.337, 1.982, 20.665], [-4.844, 1.985, 20.153], [-1.363, 4.945, 20.151], [-15.13, 4.923, 19.983], [-11.766, 4.928, 20.089], [-8.339, 4.936, 20.674], [-4.841, 4.937, 20.143], [-3.059, 3.462, 21.754], [-16.531, 3.456, 21.928], [-13.49, 3.45, 21.534], [-10.392, 3.459, 21.901], [-6.346, 3.461, 21.853], [-3.059, 0.509, 21.752], [-16.529, 0.503, 21.934], [-13.489, 0.495, 21.533], [-10.39, 0.5, 21.898], [-6.346, 0.504, 21.852], [-1.462, 1.978, 23.4], [-14.848, 1.974, 23.447], [-11.924, 1.98, 23.449], [-8.374, 1.98, 23.419], [-4.749, 1.98, 23.291], [-1.462, 4.933, 23.389], [-14.85, 4.929, 23.448], [-11.927, 4.934, 23.453], [-8.373, 4.932, 23.444], [-4.749, 4.934, 23.296]]}, "structure_relaxed_in_r2scan": {"lattice_angstrom": [[0.0, 5.905, 0.0], [-16.703, 0.0, 0.0], [6.294, 0.025, 41.427]], "species": ["Ru", "Ru", "Ru", "Ru", "Ru", "Ru", "Ru", "Ru", "Ru", "Ru", "Ta", "Ta", "Ta", "Ta", "Ta", "Ta", "Ta", "Ta", "Ta", "Ta", "Ru", "Ru", "Ru", "Ru", "Ru", "Ru", "Ru", "Ru", "Ru", "Ru", "Ga", "Ga", "Ga", "Ga", "Ga", "Sb", "Sb", "Sb", "Sb", "As", "As", "As", "As", "Ga", "Ga", "Ga", "Ga", "Ga", "Ga", "Ga", "Ga", "Sb", "Sb", "Sb", "Sb", "As", "Ga", "As", "Ga", "As", "Ga", "As", "Ga", "Ga", "Sb", "Ga", "Sb", "Ga", "Sb", "Ga", "Sb", "As", "Ga", "As", "Ga", "As", "Ga", "As", "Ga", "Ga", "Sb", "Ga", "Sb", "Ga", "Sb", "Ga", "Sb", "As", "Ga", "As", "Ga", "As", "Ga", "As", "Ga", "Ga", "Sb", "Ga", "Sb", "Ga", "Sb", "Ga", "Sb", "As", "As", "As", "As", "Ga", "Ga", "Ga", "Ga", "Ga", "Ga", "Ga", "Sb", "Sb", "Sb", "Ga", "Sb", "As", "Ga", "Ga", "Ga", "Ga", "As", "As", "As", "Ga", "Sb", "Sb", "Sb", "Sb", "Ga", "Ga", "Ga", "As", "Ru", "Ru", "Ru", "Ru", "Ru", "Ru", "Ru", "Ru", "Ru", "Ru", "Ta", "Ta", "Ta", "Ta", "Ta", "Ta", "Ta", "Ta", "Ta", "Ta", "Ru", "Ru", "Ru", "Ru", "Ru", "Ru", "Ru", "Ru", "Ru", "Ru", "Ta", "Ta", "Ta", "Ta", "Ta", "Ta", "Ta", "Ta", "Ta", "Ta", "Ru", "Ru", "Ru", "Ru", "Ru", "Ru", "Ru", "Ru", "Ru", "Ru", "Ta", "Ta", "Ta", "Ta", "Ta", "Ta", "Ta", "Ta", "Ta", "Ta"], "cartesian_positions_angstrom": [[-6.288, 3.434, -16.392], [-12.707, 3.458, -16.599], [-12.712, 0.505, -16.584], [-6.292, 0.484, -16.415], [-3.097, 3.438, -16.134], [0.005, 3.455, -16.479], [-9.479, 3.448, -16.514], [-0.034, 0.496, -16.47], [-3.121, 0.484, -16.157], [-9.479, 0.493, -16.508], [-14.66, 2.004, -15.281], [-14.661, 4.956, -15.28], [-4.727, 4.906, -14.677], [-4.713, 1.939, -14.674], [-11.277, 1.987, -14.957], [-11.281, 4.938, -14.933], [-7.982, 4.91, -14.801], [-7.981, 1.962, -14.761], [-1.347, 1.986, -14.714], [-1.36, 4.929, -14.669], [-6.391, 3.455, -13.283], [-6.422, 0.466, -13.329], [-16.045, 0.614, -13.507], [-16.162, 3.461, -13.46], [-12.946, 3.439, -13.569], [-3.33, 3.314, -13.077], [-12.898, 0.582, -13.495], [-2.997, 0.423, -13.152], [-9.745, 0.477, -13.42], [-9.75, 3.458, -13.447], [-14.518, 4.953, -12.316], [-4.763, 4.96, -11.712], [-8.136, 4.957, -11.857], [-0.979, 5.021, -11.912], [-11.52, 4.913, -11.954], [-1.226, 1.998, -11.73], [-14.474, 2.025, -11.804], [-5.11, 1.899, -11.459], [-11.075, 1.929, -11.676], [-8.327, 4.268, -9.438], [-0.026, 4.613, -9.456], [-4.202, 4.484, -9.297], [-12.439, 4.588, -9.447], [-2.034, 3.176, -9.336], [-14.587, 3.215, -9.396], [-6.174, 2.989, -9.258], [-10.528, 3.046, -9.253], [-8.353, 5.682, -7.365], [-4.184, 5.833, -7.252], [-0.013, 5.848, -7.302], [-12.529, 5.837, -7.292], [-2.106, 1.494, -7.331], [-14.615, 1.53, -7.355], [-6.308, 1.393, -7.247], [-10.402, 1.406, -7.267], [-12.527, 4.429, -5.22], [-14.615, 3.055, -5.22], [-8.351, 4.429, -5.22], [-10.439, 3.055, -5.22], [-4.176, 4.429, -5.22], [-6.264, 3.055, -5.22], [-16.703, 4.429, -5.22], [-2.088, 3.055, -5.22], [-12.527, 5.803, -3.132], [-14.615, 1.476, -3.132], [-8.351, 5.803, -3.132], [-10.439, 1.476, -3.132], [-4.176, 5.803, -3.132], [-6.264, 1.476, -3.132], [-16.703, 5.803, -3.132], [-2.088, 1.476, -3.132], [-12.527, 4.429, -1.044], [-14.615, 3.055, -1.044], [-8.351, 4.429, -1.044], [-10.439, 3.055, -1.044], [-4.176, 4.429, -1.044], [-6.264, 3.055, -1.044], [-16.703, 4.429, -1.044], [-2.088, 3.055, -1.044], [-12.527, 5.803, 1.044], [-14.615, 1.476, 1.044], [-8.351, 5.803, 1.044], [-10.439, 1.476, 1.044], [-4.176, 5.803, 1.044], [-6.264, 1.476, 1.044], [-16.703, 5.803, 1.044], [-2.088, 1.476, 1.044], [-12.527, 4.429, 3.132], [-14.615, 3.055, 3.132], [-8.351, 4.429, 3.132], [-10.439, 3.055, 3.132], [-4.176, 4.429, 3.132], [-6.264, 3.055, 3.132], [-16.703, 4.429, 3.132], [-2.088, 3.055, 3.132], [-12.527, 5.803, 5.22], [-14.615, 1.476, 5.22], [-8.351, 5.803, 5.22], [-10.439, 1.476, 5.22], [-4.176, 5.803, 5.22], [-6.264, 1.476, 5.22], [-16.703, 5.803, 5.22], [-2.088, 1.476, 5.22], [-16.695, 4.453, 7.291], [-4.21, 4.405, 7.28], [-12.522, 4.42, 7.301], [-8.338, 4.436, 7.32], [-2.104, 3.099, 7.283], [-10.405, 3.064, 7.302], [-14.609, 3.042, 7.347], [-6.296, 3.023, 7.32], [-0.059, 5.941, 9.288], [-4.222, 5.766, 9.347], [-12.465, 5.845, 9.341], [-2.196, 1.494, 9.336], [-10.362, 1.435, 9.356], [-6.293, 1.414, 9.407], [-8.335, 5.682, 9.499], [-14.582, 1.502, 9.501], [-0.154, 4.412, 11.183], [-2.272, 3.037, 11.418], [-14.525, 3.399, 11.354], [-6.161, 3.054, 11.411], [-10.446, 3.01, 11.395], [-12.33, 4.618, 11.47], [-4.24, 4.572, 11.531], [-8.311, 4.316, 11.622], [-0.597, 5.044, 13.491], [-2.085, 2.017, 13.898], [-5.551, 1.977, 13.874], [-11.052, 1.973, 13.8], [-14.936, 3.179, 13.977], [-4.824, 4.953, 14.121], [-8.246, 4.94, 14.143], [-11.434, 4.947, 14.002], [-14.937, 0.455, 14.136], [-0.434, 3.475, 15.457], [-0.448, 0.536, 15.465], [-6.684, 0.508, 15.73], [-3.565, 0.58, 15.709], [-6.674, 3.477, 15.746], [-3.575, 3.447, 15.728], [-12.826, 0.532, 15.482], [-12.804, 3.41, 15.485], [-9.856, 0.503, 15.681], [-9.852, 3.476, 15.701], [-14.924, 4.904, 16.567], [-15.021, 1.945, 16.615], [-8.332, 1.989, 17.209], [-1.814, 4.959, 17.034], [-8.338, 4.943, 17.228], [-1.772, 2.011, 17.117], [-5.144, 4.954, 17.193], [-5.104, 1.998, 17.216], [-11.552, 4.935, 17.064], [-11.541, 1.979, 17.108], [-16.539, 0.503, 18.377], [-16.528, 3.477, 18.364], [-13.382, 0.5, 18.444], [-13.372, 3.454, 18.448], [-6.806, 0.516, 18.832], [-6.81, 3.471, 18.834], [-10.023, 0.509, 18.823], [-3.345, 0.523, 18.818], [-3.346, 3.476, 18.821], [-10.023, 3.464, 18.823], [-1.547, 1.995, 20.138], [-15.082, 1.986, 19.968], [-11.789, 1.986, 20.217], [-8.445, 1.99, 20.63], [-4.992, 1.996, 20.266], [-1.544, 4.947, 20.116], [-15.078, 4.934, 19.972], [-11.797, 4.938, 20.203], [-8.445, 4.941, 20.619], [-4.995, 4.95, 20.258], [-3.183, 3.476, 21.816], [-16.684, 3.464, 21.729], [-13.554, 3.46, 21.5], [-10.411, 3.467, 21.884], [-6.448, 3.474, 21.843], [-3.18, 0.514, 21.818], [-16.677, 0.507, 21.721], [-13.553, 0.509, 21.496], [-10.414, 0.511, 21.885], [-6.45, 0.518, 21.845], [-1.509, 1.992, 23.351], [-14.94, 1.982, 23.403], [-12.04, 1.994, 23.448], [-8.475, 1.994, 23.398], [-4.854, 2.0, 23.34], [-1.504, 4.943, 23.356], [-14.942, 4.932, 23.398], [-12.048, 4.941, 23.448], [-8.468, 4.948, 23.402], [-4.86, 4.951, 23.346]]}}, {"contact_face": "(100)", "contact_strains_percent": [6.5, -3.8], "area_angstrom2": 74.0, "formula": "As18Ga39Ru35Sb21Ta28", "electron_barrier_eV": 0.1, "hole_barrier_eV": 0.31, "interface_energy_J_per_m2": 0.35, "k_mesh": [4, 4, 1], "largest_force_eV_per_angstrom": 0.166, "relaxation_settled": false, "thickest_mixed_layer_angstrom": 0.0, "contact_atoms": 63, "contact_atoms_over_3.6_angstrom_from_the_semiconductors": 35, "structure_from_the_learned_potential": {"lattice_angstrom": [[4.176, 5.905, 0.0], [-8.351, 5.905, 0.0], [1.619, -1.971, 40.748]], "species": ["Ru", "Ru", "Ru", "Ru", "Ru", "Ru", "Ru", "Ta", "Ta", "Ta", "Ta", "Ta", "Ta", "Ta", "Ru", "Ru", "Ru", "Ru", "Ru", "Ru", "Ru", "Ga", "Sb", "Ga", "Ga", "Sb", "Sb", "As", "As", "As", "Ga", "Ga", "Ga", "Ga", "Ga", "Ga", "Sb", "Sb", "Sb", "As", "Ga", "As", "Ga", "As", "Ga", "Ga", "Sb", "Ga", "Sb", "Ga", "Sb", "As", "Ga", "As", "Ga", "As", "Ga", "Ga", "Sb", "Ga", "Sb", "Ga", "Sb", "As", "Ga", "As", "Ga", "As", "Ga", "Ga", "Sb", "Ga", "Sb", "Ga", "Sb", "As", "As", "As", "Ga", "Ga", "Ga", "Ga", "Ga", "Sb", "Ga", "Sb", "Sb", "Ga", "As", "Ga", "As", "Ga", "As", "Sb", "Sb", "Sb", "Ga", "Ga", "Ga", "Ru", "Ru", "Ru", "Ru", "Ru", "Ru", "Ru", "Ta", "Ta", "Ta", "Ta", "Ta", "Ta", "Ta", "Ru", "Ru", "Ru", "Ru", "Ru", "Ru", "Ru", "Ta", "Ta", "Ta", "Ta", "Ta", "Ta", "Ta", "Ru", "Ru", "Ru", "Ru", "Ru", "Ru", "Ru", "Ta", "Ta", "Ta", "Ta", "Ta", "Ta", "Ta"], "cartesian_positions_angstrom": [[-1.328, 3.547, -16.379], [1.991, 5.297, -16.298], [0.258, 7.862, -16.33], [-7.681, 6.963, -16.308], [-5.701, 4.491, -16.317], [-4.967, 8.554, -16.287], [-3.155, 6.054, -16.31], [-2.121, 8.13, -14.918], [-4.006, 10.64, -14.886], [-0.356, 5.588, -14.784], [2.452, 7.328, -14.767], [1.252, 3.103, -14.606], [-3.486, 4.05, -14.589], [-5.291, 6.556, -14.454], [-1.172, 3.498, -13.443], [-1.79, 10.217, -13.399], [-2.488, 6.146, -13.366], [0.394, 0.918, -13.352], [-4.281, 8.654, -13.366], [0.164, 7.706, -13.358], [2.009, 5.167, -13.296], [-0.332, 5.461, -11.886], [-6.375, 8.348, -11.872], [-4.129, 5.009, -11.85], [-3.928, 10.755, -11.826], [2.39, 7.414, -11.657], [-2.154, 8.146, -11.698], [-0.061, 4.575, -9.435], [-4.124, 4.378, -9.391], [-4.145, 10.366, -9.326], [-2.004, 3.034, -9.375], [-6.308, 9.141, -9.346], [-2.08, 9.007, -9.217], [-4.176, 5.791, -7.329], [-0.002, 5.802, -7.29], [-4.162, 11.738, -7.278], [-6.261, 7.405, -7.367], [2.091, 7.366, -7.298], [-2.088, 7.339, -7.259], [-4.176, 4.429, -5.22], [-2.088, 8.96, -5.22], [-4.176, 10.334, -5.22], [2.088, 3.055, -5.22], [0.0, 4.429, -5.22], [-2.088, 3.055, -5.22], [-4.176, 5.803, -3.132], [-2.088, 7.381, -3.132], [-4.176, 11.708, -3.132], [-6.264, 7.381, -3.132], [0.0, 5.803, -3.132], [2.088, 7.381, -3.132], [-4.176, 4.429, -1.044], [-2.088, 8.96, -1.044], [-4.176, 10.334, -1.044], [2.088, 3.055, -1.044], [0.0, 4.429, -1.044], [-2.088, 3.055, -1.044], [-4.176, 5.803, 1.044], [-2.088, 7.381, 1.044], [-4.176, 11.708, 1.044], [-6.264, 7.381, 1.044], [0.0, 5.803, 1.044], [2.088, 7.381, 1.044], [-4.176, 4.429, 3.132], [-2.088, 8.96, 3.132], [-4.176, 10.334, 3.132], [2.088, 3.055, 3.132], [0.0, 4.429, 3.132], [-2.088, 3.055, 3.132], [-4.176, 5.803, 5.22], [-2.088, 7.381, 5.22], [-4.176, 11.708, 5.22], [-6.264, 7.381, 5.22], [0.0, 5.803, 5.22], [2.088, 7.381, 5.22], [-4.179, 4.425, 7.299], [-4.172, 10.32, 7.307], [-0.008, 4.439, 7.316], [-2.088, 3.064, 7.293], [-6.273, 8.965, 7.307], [-2.084, 8.942, 7.323], [-4.18, 5.828, 9.356], [-4.174, 11.684, 9.392], [2.093, 7.34, 9.343], [-0.011, 5.804, 9.418], [-6.274, 7.372, 9.391], [-2.101, 7.396, 9.449], [-2.087, 3.126, 11.29], [-4.181, 4.441, 11.4], [-6.2, 8.965, 11.457], [0.043, 4.412, 11.482], [-2.136, 9.051, 11.506], [-4.217, 10.451, 11.55], [-1.902, 7.585, 13.726], [-2.122, 2.275, 13.769], [-5.959, 7.496, 13.758], [-0.126, 5.346, 13.845], [-4.102, 4.818, 13.884], [-4.571, 11.391, 13.957], [-6.418, 5.259, 15.408], [-0.174, 8.66, 15.432], [-3.778, 6.821, 15.404], [1.654, 6.187, 15.451], [-1.859, 4.348, 15.472], [0.096, 1.82, 15.449], [-5.178, 9.456, 15.543], [-1.018, 6.5, 16.591], [-2.823, 8.957, 16.619], [0.762, 4.03, 16.584], [3.757, 5.663, 16.917], [-5.888, 7.329, 16.799], [-4.103, 4.798, 16.889], [-2.193, 2.332, 16.974], [-3.233, 6.934, 18.382], [-0.626, 8.512, 18.378], [-1.394, 4.458, 18.397], [1.16, 6.005, 18.373], [-6.517, 5.112, 18.378], [0.396, 1.921, 18.384], [-5.176, 9.404, 18.442], [-5.628, 7.159, 19.808], [-4.605, 11.563, 19.954], [0.857, 3.912, 19.869], [-2.025, 2.104, 19.807], [-1.033, 6.542, 19.994], [-3.774, 4.603, 19.755], [-2.861, 9.056, 19.998], [-3.472, 6.738, 21.407], [-6.004, 5.148, 21.408], [-5.288, 9.249, 21.44], [0.533, 1.774, 21.401], [1.281, 5.879, 21.423], [-1.458, 4.265, 21.417], [-0.057, 8.537, 21.404], [-5.666, 7.238, 23.07], [-4.246, 11.236, 22.765], [0.843, 3.896, 23.088], [-1.892, 1.978, 22.794], [-0.925, 6.426, 23.022], [-3.769, 4.607, 22.964], [-2.508, 8.763, 22.85]]}, "structure_relaxed_in_r2scan": {"lattice_angstrom": [[4.176, 5.905, 0.0], [-8.351, 5.905, 0.0], [1.237, -1.74, 40.823]], "species": ["Ru", "Ru", "Ru", "Ru", "Ru", "Ru", "Ru", "Ta", "Ta", "Ta", "Ta", "Ta", "Ta", "Ta", "Ru", "Ru", "Ru", "Ru", "Ru", "Ru", "Ru", "Ga", "Sb", "Ga", "Ga", "Sb", "Sb", "As", "As", "As", "Ga", "Ga", "Ga", "Ga", "Ga", "Ga", "Sb", "Sb", "Sb", "As", "Ga", "As", "Ga", "As", "Ga", "Ga", "Sb", "Ga", "Sb", "Ga", "Sb", "As", "Ga", "As", "Ga", "As", "Ga", "Ga", "Sb", "Ga", "Sb", "Ga", "Sb", "As", "Ga", "As", "Ga", "As", "Ga", "Ga", "Sb", "Ga", "Sb", "Ga", "Sb", "As", "As", "As", "Ga", "Ga", "Ga", "Ga", "Ga", "Sb", "Ga", "Sb", "Sb", "Ga", "As", "Ga", "As", "Ga", "As", "Sb", "Sb", "Sb", "Ga", "Ga", "Ga", "Ru", "Ru", "Ru", "Ru", "Ru", "Ru", "Ru", "Ta", "Ta", "Ta", "Ta", "Ta", "Ta", "Ta", "Ru", "Ru", "Ru", "Ru", "Ru", "Ru", "Ru", "Ta", "Ta", "Ta", "Ta", "Ta", "Ta", "Ta", "Ru", "Ru", "Ru", "Ru", "Ru", "Ru", "Ru", "Ta", "Ta", "Ta", "Ta", "Ta", "Ta", "Ta"], "cartesian_positions_angstrom": [[-0.989, 3.509, -16.376], [1.788, 5.179, -16.31], [0.187, 7.746, -16.347], [-7.351, 6.914, -16.322], [-5.471, 4.422, -16.332], [-4.749, 8.592, -16.331], [-2.788, 6.084, -16.334], [-2.104, 8.234, -14.869], [-3.945, 10.724, -14.937], [-0.382, 5.599, -14.731], [2.477, 7.256, -14.848], [1.364, 3.063, -14.683], [-3.359, 3.957, -14.643], [-5.149, 6.558, -14.595], [-1.064, 3.471, -13.508], [-1.657, 10.289, -13.408], [-2.604, 6.103, -13.395], [0.397, 0.96, -13.348], [-4.273, 8.694, -13.402], [0.15, 7.658, -13.325], [2.014, 5.154, -13.293], [-0.318, 5.423, -11.854], [-6.369, 8.434, -11.887], [-4.076, 4.997, -11.691], [-3.833, 10.78, -11.845], [2.377, 7.401, -11.691], [-2.13, 8.137, -11.736], [-0.089, 4.584, -9.419], [-4.119, 4.32, -9.306], [-4.139, 10.38, -9.362], [-1.992, 2.971, -9.382], [-6.319, 9.171, -9.355], [-2.099, 8.98, -9.246], [-4.177, 5.797, -7.302], [-0.013, 5.806, -7.276], [-4.145, 11.73, -7.281], [-6.256, 7.418, -7.374], [2.103, 7.345, -7.282], [-2.093, 7.346, -7.258], [-4.176, 4.429, -5.22], [-2.088, 8.96, -5.22], [-4.176, 10.334, -5.22], [2.088, 3.055, -5.22], [0.0, 4.429, -5.22], [-2.088, 3.055, -5.22], [-4.176, 5.803, -3.132], [-2.088, 7.381, -3.132], [-4.176, 11.708, -3.132], [-6.264, 7.381, -3.132], [0.0, 5.803, -3.132], [2.088, 7.381, -3.132], [-4.176, 4.429, -1.044], [-2.088, 8.96, -1.044], [-4.176, 10.334, -1.044], [2.088, 3.055, -1.044], [0.0, 4.429, -1.044], [-2.088, 3.055, -1.044], [-4.176, 5.803, 1.044], [-2.088, 7.381, 1.044], [-4.176, 11.708, 1.044], [-6.264, 7.381, 1.044], [0.0, 5.803, 1.044], [2.088, 7.381, 1.044], [-4.176, 4.429, 3.132], [-2.088, 8.96, 3.132], [-4.176, 10.334, 3.132], [2.088, 3.055, 3.132], [0.0, 4.429, 3.132], [-2.088, 3.055, 3.132], [-4.176, 5.803, 5.22], [-2.088, 7.381, 5.22], [-4.176, 11.708, 5.22], [-6.264, 7.381, 5.22], [0.0, 5.803, 5.22], [2.088, 7.381, 5.22], [-4.177, 4.441, 7.307], [-4.166, 10.312, 7.286], [-0.01, 4.429, 7.294], [-2.106, 3.079, 7.278], [-6.269, 8.954, 7.318], [-2.075, 8.931, 7.345], [-4.148, 5.827, 9.382], [-4.191, 11.707, 9.323], [2.089, 7.351, 9.299], [0.004, 5.803, 9.369], [-6.255, 7.352, 9.394], [-2.082, 7.411, 9.498], [-2.083, 3.04, 11.316], [-4.137, 4.426, 11.44], [-6.173, 8.906, 11.49], [0.038, 4.338, 11.371], [-2.174, 9.189, 11.457], [-4.272, 10.52, 11.487], [-2.319, 8.608, 14.034], [-2.103, 2.197, 13.816], [-5.987, 7.388, 13.795], [0.055, 5.091, 13.733], [-3.802, 4.842, 13.898], [-4.541, 11.342, 13.938], [-6.267, 5.108, 15.437], [-0.103, 8.588, 15.494], [-3.756, 6.846, 15.37], [1.606, 6.014, 15.446], [-1.568, 4.325, 15.51], [0.15, 1.641, 15.458], [-4.9, 9.426, 15.552], [-0.928, 6.508, 16.785], [-2.677, 8.917, 16.959], [0.853, 3.9, 16.681], [3.867, 5.528, 16.988], [-5.818, 7.303, 16.799], [-3.894, 4.772, 16.826], [-2.041, 2.212, 16.894], [-3.497, 6.862, 18.403], [-0.087, 8.565, 18.439], [-1.519, 4.377, 18.443], [1.278, 5.966, 18.392], [-6.179, 5.156, 18.42], [0.315, 1.813, 18.428], [-5.339, 9.364, 18.447], [-5.755, 7.277, 19.914], [-4.455, 11.388, 20.008], [0.746, 3.952, 19.882], [-2.015, 2.069, 19.954], [-1.095, 6.647, 19.907], [-3.859, 4.738, 19.911], [-2.816, 9.023, 20.002], [-3.529, 6.842, 21.45], [-6.101, 5.212, 21.459], [-5.414, 9.346, 21.479], [0.361, 1.8, 21.442], [1.204, 5.992, 21.447], [-1.555, 4.337, 21.456], [-0.098, 8.619, 21.457], [-5.776, 7.277, 23.025], [-4.43, 11.371, 22.905], [0.734, 3.96, 22.994], [-2.039, 2.127, 22.98], [-1.106, 6.644, 22.944], [-3.86, 4.76, 23.029], [-2.787, 9.006, 22.919]]}}, {"contact_face": "(100)", "contact_strains_percent": [6.5, -3.8], "area_angstrom2": 74.0, "formula": "As18Ga41Ru35Sb21Ta28", "electron_barrier_eV": 0.28, "hole_barrier_eV": 0.13, "interface_energy_J_per_m2": 0.49, "k_mesh": [4, 4, 1], "largest_force_eV_per_angstrom": 0.109, "relaxation_settled": true, "thickest_mixed_layer_angstrom": 0.0, "contact_atoms": 63, "contact_atoms_over_3.6_angstrom_from_the_semiconductors": 36, "structure_from_the_learned_potential": {"lattice_angstrom": [[4.176, 5.905, 0.0], [-8.351, 5.905, 0.0], [3.108, -3.122, 40.963]], "species": ["Ru", "Ru", "Ru", "Ru", "Ru", "Ru", "Ru", "Ta", "Ta", "Ta", "Ta", "Ta", "Ta", "Ta", "Ru", "Ru", "Ru", "Ru", "Ru", "Ru", "Ru", "Ga", "Sb", "Ga", "Ga", "Sb", "Sb", "Ga", "As", "As", "Ga", "Ga", "As", "Ga", "Ga", "Ga", "Ga", "Sb", "Sb", "Sb", "As", "Ga", "As", "Ga", "As", "Ga", "Ga", "Sb", "Ga", "Sb", "Ga", "Sb", "As", "Ga", "As", "Ga", "As", "Ga", "Ga", "Sb", "Ga", "Sb", "Ga", "Sb", "As", "Ga", "As", "Ga", "As", "Ga", "Ga", "Sb", "Ga", "Sb", "Ga", "Sb", "As", "As", "As", "Ga", "Ga", "Ga", "Ga", "Sb", "Ga", "Ga", "Sb", "Sb", "As", "Ga", "As", "Ga", "As", "Ga", "Ga", "Sb", "Sb", "Ga", "Ga", "Ga", "Sb", "Ru", "Ru", "Ru", "Ru", "Ru", "Ru", "Ru", "Ta", "Ta", "Ta", "Ta", "Ta", "Ta", "Ta", "Ru", "Ru", "Ru", "Ru", "Ru", "Ru", "Ru", "Ta", "Ta", "Ta", "Ta", "Ta", "Ta", "Ta", "Ru", "Ru", "Ru", "Ru", "Ru", "Ru", "Ru", "Ta", "Ta", "Ta", "Ta", "Ta", "Ta", "Ta"], "cartesian_positions_angstrom": [[-0.752, 9.602, -16.447], [-4.366, 7.443, -16.418], [0.975, 1.961, -16.418], [-1.39, 6.634, -16.419], [-3.778, 10.63, -16.41], [-1.988, 2.823, -16.413], [1.57, 5.8, -16.372], [-3.263, 5.281, -14.939], [-0.268, 4.387, -14.964], [-5.686, 9.383, -14.95], [-2.555, 8.567, -14.852], [-6.271, 6.042, -14.783], [3.313, 6.834, -14.601], [0.411, 7.722, -14.599], [-5.058, 4.167, -13.512], [-4.416, 7.327, -13.457], [0.891, 2.358, -13.5], [-2.052, 3.395, -13.487], [-1.476, 6.366, -13.461], [-3.841, 10.4, -13.439], [1.543, 5.365, -13.401], [-3.239, 5.07, -11.912], [-2.366, 8.36, -11.866], [-5.7, 9.192, -11.956], [-0.34, 4.561, -11.886], [-6.188, 6.137, -11.798], [1.813, 7.469, -11.63], [3.71, 5.693, -11.308], [-4.07, 4.543, -9.442], [-0.085, 4.268, -9.386], [-6.248, 8.972, -9.51], [-2.095, 9.214, -9.352], [-4.248, 10.456, -9.14], [-2.189, 2.969, -9.261], [-0.06, 5.736, -7.356], [-4.131, 5.837, -7.31], [-4.137, 11.82, -7.164], [-2.063, 7.441, -7.385], [-6.215, 7.422, -7.373], [2.029, 7.293, -7.232], [-4.176, 4.429, -5.22], [-2.088, 8.96, -5.22], [-4.176, 10.334, -5.22], [2.088, 3.055, -5.22], [0.0, 4.429, -5.22], [-2.088, 3.055, -5.22], [-4.176, 5.803, -3.132], [-2.088, 7.381, -3.132], [-4.176, 11.708, -3.132], [-6.264, 7.381, -3.132], [0.0, 5.803, -3.132], [2.088, 7.381, -3.132], [-4.176, 4.429, -1.044], [-2.088, 8.96, -1.044], [-4.176, 10.334, -1.044], [2.088, 3.055, -1.044], [0.0, 4.429, -1.044], [-2.088, 3.055, -1.044], [-4.176, 5.803, 1.044], [-2.088, 7.381, 1.044], [-4.176, 11.708, 1.044], [-6.264, 7.381, 1.044], [0.0, 5.803, 1.044], [2.088, 7.381, 1.044], [-4.176, 4.429, 3.132], [-2.088, 8.96, 3.132], [-4.176, 10.334, 3.132], [2.088, 3.055, 3.132], [0.0, 4.429, 3.132], [-2.088, 3.055, 3.132], [-4.176, 5.803, 5.22], [-2.088, 7.381, 5.22], [-4.176, 11.708, 5.22], [-6.264, 7.381, 5.22], [0.0, 5.803, 5.22], [2.088, 7.381, 5.22], [-4.159, 4.399, 7.235], [-4.208, 10.303, 7.311], [0.002, 4.464, 7.326], [-6.304, 8.956, 7.298], [-2.058, 3.048, 7.323], [-2.089, 8.943, 7.345], [-4.141, 5.87, 9.192], [-6.329, 7.262, 9.296], [0.038, 5.857, 9.421], [-4.251, 11.622, 9.432], [-2.067, 7.407, 9.49], [2.118, 7.439, 9.487], [-4.233, 4.502, 11.179], [-6.382, 8.839, 11.327], [-4.29, 10.158, 11.466], [-2.074, 3.276, 11.479], [0.109, 4.532, 11.524], [-2.094, 8.984, 11.62], [-4.628, 5.726, 13.271], [-6.549, 7.436, 13.662], [-1.993, 6.135, 13.841], [-4.638, 10.496, 13.943], [0.852, 5.048, 14.007], [-1.563, 9.219, 14.05], [-2.202, 2.38, 14.003], [-6.958, 5.359, 15.501], [-3.949, 4.81, 15.547], [2.582, 6.259, 15.564], [2.022, 3.32, 15.578], [-3.361, 8.086, 15.541], [-0.298, 7.352, 15.532], [-0.974, 4.287, 15.61], [0.203, 1.846, 16.631], [-5.225, 6.866, 16.772], [-2.141, 6.12, 17.005], [-2.707, 2.773, 16.845], [-1.596, 9.399, 16.885], [-4.515, 10.215, 17.041], [0.863, 5.236, 17.142], [-6.987, 5.848, 18.485], [-6.365, 8.784, 18.496], [-3.988, 4.842, 18.513], [2.567, 6.751, 18.486], [-3.431, 7.983, 18.515], [-0.955, 3.78, 18.516], [-0.424, 7.585, 18.494], [-5.072, 6.868, 20.136], [-1.843, 9.586, 19.879], [-2.046, 6.043, 20.098], [0.183, 1.856, 19.989], [-4.869, 10.415, 19.908], [-2.873, 2.798, 19.99], [0.729, 5.277, 20.016], [-3.537, 8.507, 21.517], [-4.084, 4.67, 21.528], [-0.55, 7.682, 21.523], [-6.466, 8.869, 21.54], [-7.094, 5.698, 21.517], [-1.074, 3.781, 21.556], [2.438, 6.769, 21.534], [-5.223, 6.963, 23.145], [-1.811, 9.562, 23.085], [-2.478, 6.246, 22.93], [0.18, 1.871, 23.182], [-4.9, 10.454, 22.953], [-2.852, 2.767, 23.182], [0.465, 5.428, 22.854]]}, "structure_relaxed_in_r2scan": {"lattice_angstrom": [[4.176, 5.905, 0.0], [-8.351, 5.905, 0.0], [3.388, -3.309, 41.015]], "species": ["Ru", "Ru", "Ru", "Ru", "Ru", "Ru", "Ru", "Ta", "Ta", "Ta", "Ta", "Ta", "Ta", "Ta", "Ru", "Ru", "Ru", "Ru", "Ru", "Ru", "Ru", "Ga", "Sb", "Ga", "Ga", "Sb", "Sb", "Ga", "As", "As", "Ga", "Ga", "As", "Ga", "Ga", "Ga", "Ga", "Sb", "Sb", "Sb", "As", "Ga", "As", "Ga", "As", "Ga", "Ga", "Sb", "Ga", "Sb", "Ga", "Sb", "As", "Ga", "As", "Ga", "As", "Ga", "Ga", "Sb", "Ga", "Sb", "Ga", "Sb", "As", "Ga", "As", "Ga", "As", "Ga", "Ga", "Sb", "Ga", "Sb", "Ga", "Sb", "As", "As", "As", "Ga", "Ga", "Ga", "Ga", "Sb", "Ga", "Ga", "Sb", "Sb", "As", "Ga", "As", "Ga", "As", "Ga", "Ga", "Sb", "Sb", "Ga", "Ga", "Ga", "Sb", "Ru", "Ru", "Ru", "Ru", "Ru", "Ru", "Ru", "Ta", "Ta", "Ta", "Ta", "Ta", "Ta", "Ta", "Ru", "Ru", "Ru", "Ru", "Ru", "Ru", "Ru", "Ta", "Ta", "Ta", "Ta", "Ta", "Ta", "Ta", "Ru", "Ru", "Ru", "Ru", "Ru", "Ru", "Ru", "Ta", "Ta", "Ta", "Ta", "Ta", "Ta", "Ta"], "cartesian_positions_angstrom": [[-0.866, 9.839, -16.442], [-4.454, 7.214, -16.428], [0.901, 2.003, -16.422], [-1.491, 6.608, -16.446], [-3.9, 10.669, -16.394], [-2.061, 3.006, -16.444], [1.421, 5.866, -16.399], [-3.265, 5.26, -14.879], [-0.259, 4.389, -14.971], [-5.731, 9.323, -14.942], [-2.627, 8.532, -14.908], [-6.369, 5.997, -14.786], [3.239, 6.811, -14.674], [0.374, 7.765, -14.689], [-5.109, 4.114, -13.501], [-4.484, 7.266, -13.486], [0.762, 2.349, -13.514], [-2.07, 3.341, -13.549], [-1.514, 6.426, -13.471], [-3.856, 10.324, -13.421], [1.519, 5.373, -13.417], [-3.238, 5.009, -11.903], [-2.508, 8.355, -11.872], [-5.79, 9.181, -11.97], [-0.365, 4.727, -11.843], [-6.143, 6.066, -11.767], [2.091, 7.478, -11.627], [3.797, 5.569, -11.247], [-4.044, 4.494, -9.449], [-0.094, 4.285, -9.378], [-6.258, 8.95, -9.538], [-2.097, 9.188, -9.366], [-4.244, 10.41, -9.063], [-2.146, 2.916, -9.266], [-0.07, 5.737, -7.345], [-4.135, 5.821, -7.317], [-4.13, 11.834, -7.134], [-2.067, 7.436, -7.383], [-6.212, 7.426, -7.378], [2.029, 7.287, -7.216], [-4.176, 4.429, -5.22], [-2.088, 8.96, -5.22], [-4.176, 10.334, -5.22], [2.088, 3.055, -5.22], [0.0, 4.429, -5.22], [-2.088, 3.055, -5.22], [-4.176, 5.803, -3.132], [-2.088, 7.381, -3.132], [-4.176, 11.708, -3.132], [-6.264, 7.381, -3.132], [0.0, 5.803, -3.132], [2.088, 7.381, -3.132], [-4.176, 4.429, -1.044], [-2.088, 8.96, -1.044], [-4.176, 10.334, -1.044], [2.088, 3.055, -1.044], [0.0, 4.429, -1.044], [-2.088, 3.055, -1.044], [-4.176, 5.803, 1.044], [-2.088, 7.381, 1.044], [-4.176, 11.708, 1.044], [-6.264, 7.381, 1.044], [0.0, 5.803, 1.044], [2.088, 7.381, 1.044], [-4.176, 4.429, 3.132], [-2.088, 8.96, 3.132], [-4.176, 10.334, 3.132], [2.088, 3.055, 3.132], [0.0, 4.429, 3.132], [-2.088, 3.055, 3.132], [-4.176, 5.803, 5.22], [-2.088, 7.381, 5.22], [-4.176, 11.708, 5.22], [-6.264, 7.381, 5.22], [0.0, 5.803, 5.22], [2.088, 7.381, 5.22], [-4.144, 4.401, 7.225], [-4.202, 10.301, 7.309], [-0.004, 4.47, 7.331], [-6.31, 8.966, 7.293], [-2.057, 3.041, 7.332], [-2.077, 8.95, 7.345], [-4.122, 5.89, 9.152], [-6.31, 7.275, 9.286], [0.038, 5.844, 9.431], [-4.247, 11.646, 9.396], [-2.058, 7.426, 9.491], [2.116, 7.433, 9.49], [-4.204, 4.439, 11.08], [-6.332, 8.812, 11.343], [-4.297, 10.211, 11.439], [-2.06, 3.256, 11.488], [0.13, 4.487, 11.528], [-2.1, 8.986, 11.638], [-4.456, 5.553, 13.21], [-6.173, 7.43, 13.676], [-1.918, 6.159, 13.835], [-4.639, 10.85, 13.831], [0.86, 4.921, 14.022], [-1.668, 9.247, 14.06], [-2.32, 2.453, 14.04], [-6.966, 5.353, 15.52], [-3.964, 4.75, 15.561], [2.522, 6.32, 15.584], [1.957, 3.233, 15.645], [-3.424, 8.002, 15.555], [-0.349, 7.371, 15.589], [-1.032, 4.306, 15.632], [0.146, 1.836, 16.753], [-5.281, 6.842, 16.841], [-2.214, 6.126, 17.04], [-2.73, 2.764, 16.925], [-1.613, 9.383, 16.89], [-4.614, 10.226, 16.978], [0.809, 5.252, 17.163], [-7.005, 5.604, 18.506], [-6.342, 8.726, 18.519], [-4.0, 4.813, 18.533], [2.551, 6.658, 18.528], [-3.429, 8.185, 18.536], [-0.965, 3.805, 18.556], [-0.443, 7.506, 18.538], [-5.064, 6.834, 20.092], [-1.705, 9.491, 20.002], [-2.111, 6.011, 20.159], [0.212, 1.79, 19.995], [-4.842, 10.347, 19.979], [-2.824, 2.712, 20.017], [0.693, 5.254, 20.087], [-3.477, 8.441, 21.552], [-4.02, 4.621, 21.575], [-0.484, 7.561, 21.567], [-6.386, 8.851, 21.544], [-7.013, 5.634, 21.543], [-1.015, 3.707, 21.578], [2.523, 6.636, 21.569], [-5.058, 6.828, 23.094], [-1.703, 9.456, 23.14], [-2.284, 6.094, 23.025], [0.262, 1.828, 23.127], [-4.745, 10.399, 23.052], [-2.831, 2.669, 23.133], [0.593, 5.292, 22.946]]}}], "notes_on_the_results": {"notes": ["the relaxation of cells 2 and 3 stopped before it had settled, so those values aren't a fully relaxed interface's", "at electron barriers under 0.19 eV the Fermi level is inside r²SCAN's own conduction band, whose electrons may hold the barrier up", "the search could add or remove atoms at the chemical potentials given, as if from a reservoir, and the interface energy includes what that gained; had the two crystals been their only source, with pure elements left over or the alloy's proportions shifted, the same cells would give 0.68 J/m², or less if those elements reacted in turn", "the learned potential has this contact's own cell up to 4% from r²SCAN's, so its choice of cells, and the strain energy that the interface energy rests on, are less sure"]}, "run_times": ["structure search with the learned potential PET-MAD, 4 runs (141 to 196 atoms): 433 to 946 s each on 16 vCPUs (AMD EPYC, Intel Xeon).", "r²SCAN relaxation in our DFT code, 3 runs (141 to 153 atoms): 524 to 1,715 s each on 16 vCPUs (AMD EPYC, Intel Xeon).", "r²SCAN single point in our DFT code (153 atoms): 838 s on 16 vCPUs (AMD EPYC).", "r²SCAN relaxation in our DFT code (196 atoms): 832 s on 60 vCPUs (AMD EPYC).", "r²SCAN single point in our DFT code, 3 runs (141 to 196 atoms): 145 to 192 s each on 60 vCPUs (AMD EPYC)."]}